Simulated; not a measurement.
{"property": "adsorption energy", "adsorbate": "BH3", "adsorbate_name": "borane", "adsorbate_formula": "H3B", "surface": "bare monoclinic HfO₂(-111)", "series": ["Adsorption of compounds of B on bare monoclinic HfO₂(-111), changing the ligands", "Adsorption of the compounds MH3 on bare monoclinic HfO₂(-111), changing the central atom M", "Adsorption of BH3 on bare oxides, changing the oxide", "Adsorption of BH3 on monoclinic HfO₂(-111), changing how the surface is ended"], "definition": "The energy of the slab with one adsorbate, less those of the relaxed clean slab and the free adsorbate, so that a negative one means binding. It has no zero-point, thermal or spin–orbit term.", "method": "Plane-wave PAW DFT, with a dipole correction and Gaussian smearing of 0.01 eV, extrapolated to none. r²SCAN+rVV10 relaxed the slabs at a cutoff of 570 eV with the Γ point. rev-vdW-DF2, RPBE-D3, HSE06-D3 and ωB97M-V are self-consistent single points on those structures, at 510 eV (570 for ωB97M-V). D3 is the dftd3 library's, with zero damping for RPBE and Becke–Johnson damping for HSE06. The free adsorbate is in a box, at Γ. The DFT code's cutoffs are the middle of a smooth edge, and its single points have its search for lower electronic states. The slab's runs have no spin, and that with the adsorbate was tested for a magnetic state.", "slab": "The slab was cut from the bulk crystal, with 3 trilayers, of which the lowest is held. Its back is bare and relaxed. Its cell has 72 O and 36 Hf, and one adsorbate on one side, which is 0.76 per nm².", "search": "The learned potential PET-MAD with D3 proposed poses from 80 starts and 48 further moves. DFT took a few steps in 9 trials, and went on to relax 4. The search was for the whole molecule, and didn't look for its reactions, whose products may lie much lower. Starts were put in contact, so a barrier may lie between the gas and a structure here.", "known_errors": "Against 25 measured energies of small molecules on bare MgO, TiO₂ and ZnO, r²SCAN+rVV10 passed our check. It missed them by 0.12 eV on average (20% of their mean), always binding too strongly, and changes between like cases by 0.08 eV (23%). The other methods' errors in the energies were 9% in rev-vdW-DF2, 17% in RPBE-D3, 24% in HSE06-D3 and 19% in ωB97M-V. None of those adsorbates had B, so this case counts as unchecked. In 76 adsorptions of molecules on silicon and, less often, its oxide and nitride, mostly weak ones, the mean differences from our values corrected to CCSD(T) were 8% (0.05 eV) for r²SCAN+rVV10, 10% for rev-vdW-DF2, 12% for ωB97M-V, 15% for RPBE-D3 and 17% for HSE06-D3. In 70 random cases, two searches that were at least as thorough as this one differed by over 0.05 eV in five (by up to 1.2 eV, or about 50%), and in a sixth only one of them found a minimum with the molecule whole. So a lower structure is missed in a few per cent or more. In 25 cases, 1.3 to 2 times the area moved the energy by 0.02 eV on average (1%), and 0.19 at most. In 27 cases on nine crystalline faces, a slab half as thick again moved it by 0.01 eV on average (1%) and 0.08 at most, but on rutile TiO₂(110) the thickness moved it by up to 0.3 eV (12%).", "notes": ["The energies count from a single molecule, but its vapour can be largely dimers or larger clusters, from which it would bind less strongly."], "adsorption_energy_eV": {"r²SCAN+rVV10": -2.4, "rev-vdW-DF2": -2.16, "RPBE-D3": -2.01, "HSE06-D3": -2.48, "ωB97M-V": -2.24}, "agreement": "The 5 functionals agree on the sign. They span 0.47 eV, or 20% of r²SCAN+rVV10's value.", "the_same_from_half_of_B2H6_eV": {"r²SCAN+rVV10": -1.32, "rev-vdW-DF2": -1.14, "RPBE-D3": -0.99, "HSE06-D3": -1.39, "ωB97M-V": -1.28}, "log10_of_the_desorption_rate_per_s": {"about": "Only an estimate, which takes the binding energy for the barrier. Its prefactor of 1e15 per second is assumed, and could be off by two or three powers of ten. Each 0.1 eV of error in the energy is about another, and r²SCAN+rVV10 mostly binds too strongly, so the true rate is probably higher, and may lie outside the range. A reaction may come first.", "150 °C": {"r²SCAN+rVV10": -14, "range_over_the_functionals": [-15, -9]}, "300 °C": {"r²SCAN+rVV10": -6, "range_over_the_functionals": [-7, -3]}}, "in_r²SCAN+rVV10": {"geometry": {"about": "A bond here is a distance within 0.4 Å of the sum of two covalent radii, or 0.3 Å with H.", "binding": "Its B is bonded to 1 Hf and 1 O of the surface; 2 of its H are each bonded to 1 Hf of the surface.", "bonds_to_the_surface": {"adsorbate B (which had bonds to 3 H) to surface O (which had bonds to 3 Hf)": {"ang": [1.48], "bond_index_ICOBI": [0.84]}, "adsorbate H (which had bonds to 1 B) to surface Hf (which had bonds to 6 O)": {"ang": [2.1, 2.11], "bond_index_ICOBI": [0.17, 0.16]}, "adsorbate B (which had bonds to 3 H) to surface Hf (which had bonds to 6 O)": {"ang": [2.73], "bond_index_ICOBI": [0.15]}}, "height_of_its_lowest_B_over_the_outermost_O_ang": 0.77, "its_most_changed_bonds_free_and_adsorbed_ang": {"B–H": [[1.19, 1.278], [1.19, 1.255], [1.191, 1.199]]}, "angles_free_and_adsorbed_deg": {"at its bonded B": [[120.0, 120.0, 120.0], [102.5, 108.1, 109.2]]}, "largest_move_in_the_slab_but_for_H_ang": {"O": 0.16}, "shortest_distance_to_its_periodic_images_ang": 10.12}, "parts_of_the_energy_eV": {"straining_the_slab": 0.41, "straining_the_adsorbate": 1.35, "joining_the_two_in_those_shapes": -4.16}, "rVV10's_term_within_the_whole_eV": -0.18, "bader_charges_e": {"net_on_the_adsorbate's_atoms": 0.09, "at_its_closest_bonds_before_and_after": {"surface O (which had bonds to 3 Hf)": [-1.39, -1.5], "adsorbate H (which had bonds to 1 B)": [-0.65, -0.64], "adsorbate B (which had bonds to 3 H)": [1.93, 1.99], "surface Hf (which had bonds to 6 O)": [2.69, 2.68]}}, "dipole_of_the_free_adsorbate_debye": 0.0, "shift_of_the_vacuum_level_on_adsorption_eV": 0.19, "vibrations": {"about": "Harmonic and unscaled. The slab is fixed but for atoms bonded to the adsorbate (unless 6.5 or more times as heavy as their partner), so some modes are partly the slab's. The zero-point change is with all of it fixed. The adsorbed list has only modes with over 12% of their kinetic energy on the adsorbate. Modes against the surface are rough, and those under 100 cm⁻¹ aren't listed.", "free_per_cm": [2690, 2689, 2552, 1195, 1195, 1156], "adsorbed_per_cm": [2559, 2192, 2053, 1438, 1344, 1082, 1011, 981, 906, 419, 400, 342, 323, 294, 178], "change_of_zero_point_energy_on_adsorption_eV": 0.17}, "other_relaxed_structures": [{"binding": "Its B is bonded to 1 O of the surface; 2 of its H are each bonded to 1 Hf of the surface.", "closest_bonds": ["adsorbate B (which had bonds to 3 H) to surface O (which had bonds to 2 Hf), 1.46 Å", "adsorbate H (which had bonds to 1 B) to surface Hf (which had bonds to 6 O), 2.21 Å"], "energy_from_the_same_zero_eV": -2.24}, {"binding": "1 of its H is bonded to 1 Hf of the surface; its B is bonded to 1 O of the surface.", "closest_bonds": ["adsorbate H (which had bonds to 1 B) to surface Hf (which had bonds to 6 O), 2.01 Å", "adsorbate B (which had bonds to 3 H) to surface O (which had bonds to 2 Hf), 1.48 Å"], "energy_from_the_same_zero_eV": -2.21}], "structure": {"about": "In Å, from the slab's nearest atom, with z along the outward normal.", "cell_ang": [[11.87, 0.0, 0.0], [-4.945, 11.033, 0.0], [0.0, 0.0, 26.0]], "adsorbate": ["B -0.44 0.60 1.28", "H 0.12 1.72 1.45", "H -0.32 -0.06 2.27", "H -1.67 0.93 1.16"], "nearest_atoms_of_the_slab": ["O 0.00 0.00 0.00", "Hf -1.99 0.54 -0.88", "Hf 1.17 2.10 -0.34", "O 0.00 3.96 0.04", "O 2.68 1.17 0.52", "O -3.12 2.34 -0.76", "O -3.89 0.01 -0.47", "O -0.71 2.06 -1.57", "Hf 0.55 -2.02 -0.66", "O -1.51 -1.46 -1.41", "O 2.42 3.71 -0.44", "Hf -1.87 3.98 -0.93"]}}, "orbital_levels_from_the_vacuum_eV": {"about": "A thin slab's edges differ from a thick crystal's, and may be those of either face. An empty level within 1.2 eV of the vacuum is left out.", "r²SCAN+rVV10": {"clean_slab_over_the_whole_zone": {"highest_filled": -6.84, "lowest_empty": -2.36}, "free_adsorbate": {"highest_filled": -8.79, "lowest_empty": -2.52}, "clean_slab_on_the_mesh": {"highest_filled": -6.86, "lowest_empty": -2.3}, "with_the_adsorbate_on_the_mesh": {"highest_filled": -7.06, "lowest_empty": -2.51, "shares_of_those_on_the_adsorbate": [0.0, 0.01]}}, "HSE06": {"clean_slab_over_the_whole_zone": {"highest_filled": -7.52, "lowest_empty": -1.91}, "free_adsorbate": {"highest_filled": -9.52, "lowest_empty": -2.35}, "with_the_adsorbate_on_the_mesh": {"highest_filled": -7.74, "lowest_empty": -2.07, "shares_of_those_on_the_adsorbate": [0.0, 0.01]}}}, "runs_below": "They are those on the slab with its adsorbate, and any that ran out of memory. The references' had like inputs, and are left out with their warnings. The first steps were stopped after six on purpose, which the DFT code can call a failure.", "run_times": ["search for poses with the learned potential PET-MAD-S 1.6.0 and D3 (112 atoms): 787 s on 16 vCPUs (AMD EPYC).", "r²SCAN+rVV10 first steps from several poses in the DFT code, 3 runs (112 atoms): 154 to 752 s each on 8 vCPUs (AMD EPYC, Intel Xeon).", "r²SCAN+rVV10 forces at displaced structures, for vibrations, in the DFT code (112 atoms): 3,999 s on 8 vCPUs (Intel Xeon).", "r²SCAN+rVV10 single point, 3 runs (112 atoms): 204 to 545 s each on 8 vCPUs (AMD EPYC, Intel Xeon).", "rev-vdW-DF2 and RPBE single points (112 atoms): 69 s on 8 vCPUs (Intel Xeon).", "HSE06 single point (112 atoms): 1,249 s on 8 vCPUs (Intel Xeon).", "run in the DFT code that needed more memory: 1,324 s on 8 vCPUs (Intel Xeon).", "ωB97M-V single point (112 atoms): 1,438 s on 16 vCPUs (AMD EPYC)."]}